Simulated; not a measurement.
{"formula": "BaCrO4", "space_group": "I4_1/a", "property": "relaxed structure and formation energy", "method": {"name": "r²SCAN", "program": "dft", "known_error": "On oxides and halides in our tests, it missed measured formation enthalpies by 0.07 eV per atom and volumes by 1% on average. Its competing phases and elements may have used any of our builds. Put on one zero, their energies agreed within 0.13 meV per atom in nine of ten, but about one magnetic run in fifty ended in another state."}, "notes": ["The hull is built from a list of measured and predicted phases of these elements, in the same method. Most of those were relaxed by a learned potential and then loosely by DFT, which in a few left the potential's cell as it was.", "In our tests the cohesive energies of 22 transition metals missed by 0.4 eV per atom on average, and a compound carries its elements' errors in proportion.", "The formation energy is relative to bcc Ba, antiferromagnetic bcc Cr and O₂ molecules.", "In a chromate or an alkali metal's vanadate, the gap in r²SCAN can be too wide, as four were by 15 to 23% in our tests."], "structure": {"origin_choice": 2, "cell": {"a": 5.33, "c": 13.216}, "sites": [["Ba", "4a", 0, 0.25, 0.125], ["Cr", "4b", 0, 0.25, 0.625], ["O", "16f", 0.0757, 0.0074, 0.6951]], "relaxed_in": "r²SCAN", "before_relaxation": {"source": "a guess, made by putting other elements into a known structure and scaling its cell", "space_group": "I4_1/a", "origin_choice": 2, "cell": {"a": 5.427, "c": 12.467}, "sites": [["Ba", "4a", 0, 0.25, 0.125], ["Cr", "4b", 0, 0.25, 0.625], ["O", "16f", 0.1146, 0.0217, 0.7]]}}, "values": {"formation_energy_eV_per_atom": -2.556, "energy_above_hull_meV_per_atom": 27, "cohesive_energy_eV_per_atom": 5.37, "band_gap_eV": 2.94, "gap_is_direct": false, "least_direct_gap_eV": 3.0, "density_g_per_cm3": 4.48, "volume_Å3_per_atom": 15.65, "magnetic_order": "none", "dimensions_of_bonding": 3, "is_polar": false, "nearest_neighbours_Å": {"Cr–O": 1.64, "Ba–O": 2.77}, "neighbours": {"Ba": "8 O (4 at 2.77 and 4 at 2.80 Å) [distorted BaO₈ triangular dodecahedron; 4 more O at 3.49 Å]", "Cr": "4 O at 1.64 Å [CrO₄ tetrahedron]", "O": "1 Cr at 1.64 Å and 2 Ba at 2.77 and 2.80 Å"}, "shortest_distances_of_other_pairs_Å": {"Ba–Cr": 3.77}, "lowest_mixture_of_other_formulas": [{"formula": "Ba3Cr2O8", "space_group": "C2", "share_of_atoms": 0.542, "formation_energy_eV_per_atom": -2.729, "structure_is_from": "the Materials Project"}, {"formula": "BaCr2O7", "space_group": "C2/c", "share_of_atoms": 0.417, "formation_energy_eV_per_atom": -2.224, "structure_is_from": "the Materials Project"}, {"formula": "O2", "space_group": "C2/m", "share_of_atoms": 0.042, "formation_energy_eV_per_atom": -0.028, "structure_is_from": "the Materials Project"}], "energy_above_that_mixture_meV_per_atom": -150}, "measured": ["Measured on BaCrO4 (Pnma): band gap 2.63 eV (powder, UV-visible diffuse reflectance).", "Measured on BaCrO4 (Pnma): band gap 2.63 eV.", "Measured on BaCrO4 (Pnma): band gap 2.6 eV.", "Measured on BaCrO4 (Pnma): density 4.498 g/cm³ (293 K).", "Measured on BaCrO4 (Pnma): density 4490 kg/m³ (293 K).", "Measured on BaCrO4 (Pnma): formation enthalpy -1428 kJ/mol (298 K).", "Measured on BaCrO4 (Pnma): formation enthalpy -1446 kJ/mol.", "Measured on BaCrO4 (Pnma): formation enthalpy -1446 kJ/mol (298 K).", "Measured on BaCrO4 (Pnma): volume 15.38 Å³/atom (diffraction)."], "notes_on_the_results": {"notes": ["DFT reaches this structure both by itself and after a learned potential has taken the relaxation's first steps. No distortion of lower symmetry was looked for, except any that an order of spins or orbitals brings, so the crystal may be unstable against one.", "Through its 8 O, Ba shares edges with 4 Ba, and corners with 8 Cr. Through its 4 O, Cr shares corners with 8 Ba.", "The crystal lies 27 meV per atom above another structure of this formula, one from the Materials Project in space group Pnma. That structure has a formation energy of −2.583 eV per atom and 15.4 Å³ per atom, and is listed with 24 atoms in its primitive cell. On its own mesh of k-points, that structure's gap is 3.2 eV in r²SCAN. The Materials Project or the COD lists a sample in that space group.", "No moments survive from a start with parallel spins.", "The band gap is indirect, from a point near k = (0.26, 0.07, 0) to Γ. The least direct gap lies at a point near k = (0.09, 0.09, 0). Here k is in the reciprocal axes of the conventional cell."]}, "run_times": {"relaxation_and_ground_state": ["The learned potential PET-OMat, first guess at the structure, which DFT may not use (12 atoms): 9 s on 4 vCPUs (Intel Xeon).", "r²SCAN single point, 3 runs (12 atoms): from 13 s (75 k-points, spin-polarised) to 15 s (200 k-points) on 4 vCPUs (Intel Xeon), summing to 42 s.", "r²SCAN relaxation, 2 runs (12 atoms, 5 steps): 11 s (75 k-points) and 11 s (32 k-points) on 4 vCPUs (Intel Xeon).", "r²SCAN single point with band energies, 3 runs (12 atoms, 75 k-points): from 9 s (bands at 23 k-points) to 10 s (bands at 45 k-points) on 4 vCPUs (Intel Xeon), summing to 28 s.", "Together these used 6.7 vCPU-minutes."]}}